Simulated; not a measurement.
{"formula": "Y3Rh4Ge13", "space_group": "Pm-3n", "property": "core-level shift in X-ray photoemission", "of": {"line": "Rh 3d", "reference": "rhodium, in space group 225"}, "method": {"name": "r²SCAN without spin–orbit coupling, with a core electron lifted to the Fermi level on one atom in a supercell of 40 atoms, and the valence electrons relaxed (ΔSCF). Our own script subtracts the reference crystal's result", "program": "VASP 6.6.1", "known_error": "In our tests on 43 lines of metals it missed the measured shifts by 0.3 eV on average, and Pd's and Pt's in intermetallics were about 0.6 too high."}, "notes": ["A positive shift is a higher binding energy than the reference's. The initial-state part is from the level's depth in the ground state, and the screening part is positive where the hole is screened less well than in the reference. Satellites, vibrations and surfaces are left out.", "The level's depth is from the crystal's own cell, and the screening part from two runs of the supercell with the same settings, with the hole and without. There the hole's atom is a species of its own, and the others may have softer PAW files.", "The reference was calculated at its measured structure."], "values": {"binding_energy_from_the_fermi_level_eV": 307.81, "binding_energy_shift_eV": 0.61, "initial_state_part_eV": 0.1, "screening_part_eV": 0.51, "counted_from": "the Fermi level", "reference_counted_from": "the Fermi level"}, "structure": {"cell": {"a": 8.965}, "sites": [["Y", "6c", 0.25, 0, 0.5], ["Rh", "8e", 0.25, 0.25, 0.25], ["Ge", "2a", 0, 0, 0], ["Ge", "24k", 0, 0.1464, 0.3076]], "relaxed_in": "r²SCAN", "starting_structure": "a calculated one from the Materials Project"}, "ground_state": {"method": "r²SCAN", "program": "our DFT code", "energy_above_hull_meV_per_atom": 75, "magnetic_order": "none"}, "run_times": {"this_property": ["VASP, r²SCAN ground state with its core levels, 2 runs: 19 s (1 atom, 25×25×25 k-mesh) and 22 min (40 atoms, 128 k-points) on 16 vCPUs (AMD EPYC).", "VASP, r²SCAN ΔSCF core-level binding energy from a ground state and a core-hole run, 2 runs: 5.2 min (40 atoms, 32 k-points) and 7.0 min (27 atoms, 4×4×4 k-mesh) on 16 vCPUs (AMD EPYC).", "Together these used 9.2 vCPU-hours.", "Its runs, timed or not, include those on its reference."]}}